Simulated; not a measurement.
{"formula": "BaFe2(PO4)2", "space_group": "P1", "property": "core-level shift in X-ray photoemission", "of": {"line": "Ba 3d", "reference": "barium, in space group 229"}, "method": {"name": "r²SCAN without a U or spin–orbit coupling, with a core electron taken out of one atom in a supercell of 52 atoms, and the valence electrons relaxed (ΔSCF). Our own script subtracts the reference crystal's result", "program": "VASP 6.6.1, with our DFT code and pydefect 0.10.1 for a charged supercell's images", "known_error": "Our only tests on magnets were ten lines of Fe, Co, Ni, NiO, Co₃Sn₂S₂, CuBi₂O₄ and VN (to which r²SCAN gives moments), of which divalent Cu's lay 1.5 eV below the measured one, and the others from 0.7 below to 0.4 above, while in ionic oxides without moments most lines were about 1 eV too high."}, "notes": ["The hole leaves the supercell charged. The screening part includes a correction of +0.70 eV for its periodic images, with the electrons' permittivity of 3.3 to 3.6 that our DFT code gives in PBEsol+U.", "Counted from the valence band's top, as the known error's measurements of such crystals are too, a shift tells as much of that top as of the atom's charge. Counted from the Fermi level, as most spectra are, the line would lie higher by up to that top's real distance from the conduction band. The top is r²SCAN's, whose error differs between kinds of state, so a small shift between two crystals with unlike tops may be the functional's.", "A positive shift is a higher binding energy than the reference's. The initial-state part is from the level's depth in the ground state, and the screening part is positive where the hole is screened less well than in the reference. Satellites, vibrations and surfaces are left out.", "The level's depth is from the crystal's own cell, and the screening part from two runs of the supercell with the same settings, with the hole and without. There the hole's atom is a species of its own, and the others may have softer PAW files.", "The reference was calculated at its measured structure.", "The remaining notes are on the crystal's structure and ground state.", "In our tests on oxides, the gap in r²SCAN with a U missed measured ones by 0.5 eV on average, and was about as often too wide as too narrow.", "r²SCAN+U can choose the wrong magnetic order, or give one to a crystal that really has none.", "With a U, an order of the d orbitals can distort a crystal far more than it really does."], "structure": {"cell": {"a": 4.882, "b": 4.887, "c": 8.27, "alpha": 73.25, "beta": 73.7, "gamma": 60.16}, "sites": [["Ba", "1a", 0, 0, 0], ["Fe", "1a", 0.1728, 0.1665, 0.4898], ["Fe", "1a", 0.8265, 0.8405, 0.5106], ["P", "1a", 0.4232, 0.4301, 0.7279], ["P", "1a", 0.5822, 0.5792, 0.2728], ["O", "1a", 0.1552, 0.4438, 0.6528], ["O", "1a", 0.2579, 0.853, 0.3394], ["O", "1a", 0.3497, 0.3614, 0.9215], ["O", "1a", 0.4347, 0.7567, 0.6679], ["O", "1a", 0.5769, 0.2495, 0.3419], ["O", "1a", 0.6369, 0.6411, 0.0791], ["O", "1a", 0.7536, 0.1609, 0.665], ["O", "1a", 0.8579, 0.5733, 0.3352]], "relaxed_in": "r²SCAN+U (U = 2.5 eV on Fe)", "starting_structure": "a calculated one from the Materials Project"}, "values": {"binding_energy_from_the_valence_band_top_eV": 781.14, "binding_energy_shift_eV": 0.64, "initial_state_part_eV": -1.68, "screening_part_eV": 2.32, "counted_from": "the valence band's top", "reference_counted_from": "the Fermi level"}, "ground_state": {"method": "r²SCAN+U", "program": "our DFT code", "energy_above_hull_meV_per_atom": 0, "magnetic_order": "antiferromagnetic"}, "notes_on_the_results": {"notes": ["The spins were started in the crystal's antiferromagnetic order, but without its U. The reference, barium, is calculated with no moments allowed, so any shift includes what the moments themselves do.", "The remaining notes are on the crystal's structure and ground state.", "The crystal's relaxation began in space group R-3 with 13 atoms in the primitive cell, and didn't keep that symmetry."]}, "run_times": {"this_property": ["Our DFT code, PBEsol+U DFPT permittivity and Born charges with their ground state (26 atoms, 120 k-points, 480-point k-mesh for the field's response in a reduced basis, spin-polarised): 14 min on 32 vCPUs (Intel Xeon).", "pydefect, image-charge correction: 2 s on 4 vCPUs (AMD EPYC).", "Its runs, timed or not, include those on its reference."]}}